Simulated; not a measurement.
{"formula": "CuI", "space_group": "F-43m", "property": "the optical frequencies, with the atoms that move in each", "method": {"name": "lattice dynamics at Γ, starting from the crystal as relaxed in vdW-DF2", "program": "VASP 6.6.1", "run_in": "vdW-DF2", "as_run": ["VASP calculated the vibrations at Γ from displacements in vdW-DF2, for the relaxed crystal."], "in_general": "The harmonic frequencies at the zone centre of the primitive cell are calculated in the ground state's own method and magnetic order, for a metal or an insulator. They leave out the longitudinal shift, anharmonicity and the rest of the zone, so they can't show that a crystal is stable. Against 15 or more crystals' measurements, r²SCAN's and HSE06's highest frequency was typically 2 or 3% off, more if soft. Our DFT code gives the force constants, or VASP the forces on displaced atoms, from which our own scripts take them. The scripts impose the crystal's symmetry and the acoustic sum rule, and find the modes."}, "notes": ["VASP calculated the vibrations at Γ from displacements in vdW-DF2, for the relaxed crystal."], "values": {"lowest_optical_vibration_at_Γ_in_cm⁻¹": 93, "highest_vibration_at_Γ_without_the_longitudinal_shift_in_cm⁻¹": 93}, "structure": {"cell": {"a": 6.31}, "sites": [["Cu", "4a", 0, 0, 0], ["I", "4c", 0.25, 0.25, 0.25]], "relaxed_in": "vdW-DF2", "starting_structure": "a measured one from the Crystallography Open Database"}, "notes_on_the_results": {"notes": ["Optical vibrations at Γ in cm⁻¹: 93 (×3). Its kinetic energy is 67% Cu and 33% I. In a polar crystal these are the transverse frequencies.", "Each element's frequency in cm⁻¹, if one of its atoms moved in every primitive cell, all in step, with the other atoms held, as a root mean square over sites and directions: Cu 76 and I 54. The root mean square of all the frequencies at Γ, with the three acoustic ones as zero, is 66 cm⁻¹."]}, "run_times": {"this_calculation": ["VASP, vdW-DF2 forces in one displaced cell for Γ phonons, 2 runs (2 atoms, 9×9×9 k-mesh): 43 to 44 s each on 16 vCPUs (AMD EPYC)."]}}